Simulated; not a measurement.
{"formula": "MoFe6Al5", "space_group": "Cmmm", "property": "orbital make-up of the electronic states", "method": {"name": "r²SCAN, with Löwdin's projections of the states", "program": "our DFT code", "known_error": "In our tests on 61 crystals, our DFT code and VASP agreed within 0.05 eV on a centre and 1 point on a share nine times in ten, but another choice of orbitals often changes a share by 10 to 60% of itself, and typically moves a centre by 0.1 eV, or by 0.3 for an early metal's d and 0.7 for a metal's p."}, "notes": ["Our DFT code projects the states on free atoms' orbitals, made orthogonal by Löwdin's method, and our own script averages over energy, so counts and shares are approximate.", "A shell's centre is the mean energy of the middle 80% of its filled states, over all its element's atoms, and its marks are the means around their 10% and 90% points. Its count includes its share of the bonds, so a formally empty shell has one too.", "Energies are from the Fermi level, and states are counted down to −12 eV, or −17 for Mo 4d and Al 3p. A shell may have gaps between its marks, so its centre is a mean and needn't be a level. Weight in a distant band can pull a mark far out, and the centre too.", "Densities of states are of both spins, and are converged to about 5%, except beside narrow peaks and in dips. Those at the Fermi level are averaged over about 0.1 eV, so beside a steep edge they take in its tail.", "The rest of the states lies in shells that aren't named, such as most elements' outer s, or in no orbital, as between the atoms. Most metals' empty p shells aren't projected on, so their neighbours' counts and shares take in part of that weight.", "The remaining notes are on the crystal's structure and ground state.", "r²SCAN puts the magnetic metals Cr, Fe and Co too low in energy beside many of their compounds, so one that has been made can seem unstable, most of all where that element is among its competing phases.", "r²SCAN can give a metal moments that are too large, or that the real one lacks, and can choose the wrong order."], "caution": "The crystal's structure or ground state is in some doubt; see the notes after the results.", "values": {"filled_shells": {"Mo 4d": {"electrons_per_atom": 5.3, "centre_eV": -3.19, "lower_mark_eV": -5.4, "upper_mark_eV": -1.2}, "Fe 3d": {"electrons_per_atom": 6.9, "centre_eV": -2.22, "lower_mark_eV": -4.2, "upper_mark_eV": -0.6}, "Al 3p": {"electrons_per_atom": 2.4, "centre_eV": -3.98, "lower_mark_eV": -7.6, "upper_mark_eV": -1.2}}, "states_at_the_fermi_level_per_eV_per_atom": 0.55, "mean_states_per_eV_per_atom_in_ranges_from_the_fermi_level": {"−1.5 to 0 eV": 0.92, "−0.3 to 0 eV": 0.65, "0 to 0.3 eV": 0.64, "0 to 1.5 eV": 0.65}, "shares_at_the_fermi_level_percent": {"Fe 3d": 79, "Al 3p": 10, "Mo 4d": 4, "the rest": 8}, "states_at_the_fermi_level_per_eV_per_atom_of_its_element": {"Mo 4d": 0.26, "Fe 3d": 0.86, "Al 3p": 0.13}}, "structure": {"cell": {"a": 4.111, "b": 12.39, "c": 5.857}, "sites": [["Mo", "2a", 0, 0, 0], ["Fe", "4l", 0, 0.5, 0.2491], ["Fe", "8n", 0, 0.1684, 0.2489], ["Al", "2d", 0, 0, 0.5], ["Al", "4i", 0, 0.335, 0], ["Al", "4j", 0, 0.3358, 0.5]], "relaxed_in": "r²SCAN", "starting_structure": "a guess, made by putting other elements into a known structure and scaling its cell"}, "ground_state": {"method": "r²SCAN", "program": "our DFT code", "energy_above_hull_meV_per_atom": 119, "magnetic_order": "antiferromagnetic"}, "notes_on_the_results": {"notes": ["Within 1.5 eV of the Fermi level the density of states, per eV and atom and averaged over about 0.1 eV, is highest (1.15) at −1.15 eV. Within 1.5 eV of the Fermi level it is lowest (0.52) at +0.90 eV.", "The remaining notes are on the crystal's structure and ground state.", "Another structure of this formula, one from Alexandria in space group C2/m, lies 11 meV per atom below the crystal.", "In its magnetic order, a distortion shifts atoms by up to 0.03 Å, which is averaged out in the structure that is given."]}, "run_times": {"this_property": ["Our DFT code, r²SCAN single point with density of states (24 atoms, 6×6×6 k-mesh, 1,100-point k-mesh for the density of states, spin-polarised): 1.8 min on 16 vCPUs (AMD EPYC)."]}}